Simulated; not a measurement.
{"formula": "AlHS", "space_group": "Pnnm", "property": "relaxed structure and formation energy", "method": {"name": "r²SCAN+rVV10", "program": "dft", "known_error": "On layered crystals in our tests, it missed measured formation enthalpies by 0.08 eV per atom and volumes by 1.9% on average. Its competing phases and elements may have used any of our builds. Put on one zero, their energies agreed within 0.13 meV per atom in nine of ten, but about one magnetic run in fifty ended in another state."}, "notes": ["A learned potential took the relaxation's first steps, and DFT finished it. No distortion of lower symmetry was looked for, except any that an order of spins or orbitals brings, so the crystal may be unstable against one.", "The hull is built from a list of measured and predicted phases of these elements, in the same method. Most of those were relaxed by a learned potential and then loosely by DFT, which in a few left the potential's cell as it was.", "The formation energy leaves out zero-point energy, which matters with so much hydrogen.", "The formation energy is relative to fcc Al, H₂ molecules and orthorhombic S₈.", "Our list of phases has no other structure of this formula, so none was compared.", "The gap in r²SCAN+rVV10 is typically 20 to 30% too narrow, by our tests."], "values": {"formation_energy_eV_per_atom": -0.694, "energy_above_hull_meV_per_atom": 41, "cohesive_energy_eV_per_atom": 3.75, "band_gap_eV": 3.79, "gap_is_direct": true, "least_direct_gap_eV": 3.79, "density_g_per_cm3": 1.95, "volume_Å3_per_atom": 17.02, "magnetic_order": "none", "dimensions_of_bonding": 2, "is_polar": false, "nearest_neighbours_Å": {"Al–H": 1.57, "Al–S": 2.29}, "neighbours": {"Al": "1 H at 1.57 Å and 3 S (2 at 2.29 and 1 at 2.31 Å) [AlHS₃ tetrahedron, angles 105 to 114°]", "H": "1 Al at 1.57 Å", "S": "3 Al (2 at 2.29 and 1 at 2.31 Å)"}, "shortest_distances_of_other_pairs_Å": {"Al–Al": 3.63}, "lowest_mixture_of_other_formulas": [{"formula": "Al2S3", "space_group": "I4_1/amd", "share_of_atoms": 0.556, "formation_energy_eV_per_atom": -1.26, "structure_is_from": "the Materials Project"}, {"formula": "AlH3", "space_group": "R-3c", "share_of_atoms": 0.444, "formation_energy_eV_per_atom": -0.079, "structure_is_from": "the Materials Project"}], "energy_above_that_mixture_meV_per_atom": 41}, "structure": {"cell": {"a": 4.807, "b": 11.689, "c": 3.635}, "sites": [["Al", "4g", 0.031, 0.1602, 0], ["H", "4g", 0.2423, 0.0576, 0], ["S", "4g", 0.2409, 0.3382, 0]], "relaxed_in": "r²SCAN+rVV10", "before_relaxation": {"source": "a calculated one, made by putting other elements into a structure from the Materials Project or the Crystallography Open Database and relaxing it with the learned potential PET-OMat", "space_group": "Pnnm", "cell": {"a": 5.017, "b": 12.553, "c": 3.637}, "sites": [["Al", "4g", 0.0474, 0.1677, 0], ["H", "4g", 0.2368, 0.0671, 0], ["S", "4g", 0.2643, 0.331, 0]]}}, "notes_on_the_results": {"notes": ["Through its 1 H and 3 S, Al shares corners with 6 Al (Al–S–Al 105 to 106°).", "The strongest bonds, judged by their lengths, form layers, and the shortest contact between those is H–H at 2.69 Å. Between atoms other than H it is Al–Al at 3.76 Å.", "No moments survive from a start with parallel spins.", "The band gap is direct, at Γ."]}, "run_times": {"relaxation_and_ground_state": ["The learned potential PET-MAD, first guess at the structure, which DFT may not use (12 atoms): 21 s on 4 vCPUs (AMD EPYC).", "r²SCAN+rVV10 single point (12 atoms, 48 k-points, spin-polarised): 10 s on 4 vCPUs (Intel Xeon Platinum 8488C).", "r²SCAN+rVV10 relaxation (12 atoms, 48 k-points, 10 steps): 23 s on 4 vCPUs (Intel Xeon Platinum 8259CL).", "r²SCAN+rVV10 relaxation (12 atoms, 210 k-points, 2 steps): 5 s on 16 vCPUs (AMD EPYC).", "r²SCAN+rVV10 single point with band energies, 2 runs (12 atoms, 48 k-points): 7 s (bands at 86 k-points) and 7 s (bands at 4 k-points) on 4 vCPUs.", "Together these used 5.9 vCPU-minutes."]}}